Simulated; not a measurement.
{"formula": "LiFe(SeO3)2", "space_group": "I-42d", "property": "magnetic ground state among collinear orders", "method": {"name": "r²SCAN+U (U = 2.5 eV on Fe)", "program": "dft", "known_error": "On oxides and halides with a U in our tests, it told rightly whether a magnet has a net moment or is an antiferromagnet in 158 of 184, missed measured ordered moments by 0.3 μB on average, and gave an order to 10 of 11 that really have none. Its competing phases and elements may have used any of our builds. Put on one zero, their energies agreed within 0.13 meV per atom in nine of ten, but about one magnetic run in fifty ended in another state."}, "notes": ["The moments are spins alone, and a site's is that within a sphere whose radius is about 0.4 of its atom's shortest bond.", "A label such as O1 counts that element's sites, in the structure's order.", "In our tests on oxides, the gap in r²SCAN with a U missed measured ones by 0.5 eV on average, and was about as often too wide as too narrow."], "caution": "Some of these results are doubtful; see the notes after them.", "values": {"magnetic_order": "antiferromagnetic", "kind_of_order_is_decided_in_this_method": true, "net_moment_μB_per_formula_unit": 0.0, "site_moments_μB": {"Fe": [4.02, -4.02], "O1": [0.08, -0.08], "O2": [0.07, -0.07], "O3": [0.07, -0.07]}, "list_of_orders": [{"order": "the ground state's order (spins opposed in none of the Fe–Fe pairs at 5.07 Å, all at 5.55 Å and none at 7.00 Å)", "energy_meV_per_magnetic_atom": -14.1}, {"order": "spins opposed in all of the Fe–Fe pairs at 5.07 Å, half at 5.55 Å and none at 7.00 Å", "energy_meV_per_magnetic_atom": -11.1}, {"order": "spins opposed in all of the Fe–Fe pairs at 5.07 Å, half at 5.55 Å and all at 7.00 Å", "energy_meV_per_magnetic_atom": -11.0}, {"order": "spins opposed in half of the Fe–Fe pairs at 5.07 Å, 1/4 at 5.55 Å and half at 7.00 Å", "energy_meV_per_magnetic_atom": -11.0}, {"order": "parallel spins", "energy_meV_per_magnetic_atom": 0}]}, "structure": {"cell": {"a": 10.696, "c": 9.999}, "sites": [["Li", "8d", 0.0648, 0.25, 0.125], ["Fe", "8d", 0.7886, 0.25, 0.125], ["Se", "16e", 0.0541, 0.7253, 0.8403], ["O", "16e", 0.0701, 0.7094, 0.2543], ["O", "16e", 0.0814, 0.2084, 0.7901], ["O", "16e", 0.1592, 0.6828, 0.4949]], "relaxed_in": "r²SCAN+U (U = 2.5 eV on Fe)", "starting_structure": "a calculated one from the Materials Project"}, "ground_state": {"method": "r²SCAN+U", "program": "dft", "energy_above_hull_meV_per_atom": 0}, "notes_on_the_results": {"notes": ["By their coarse meshes of k-points, the list's energies can be several meV off.", "Spins are parallel out to 5.07 Å, and opposed in all of the Fe–Fe pairs at 5.55 Å and in all at 6.29 Å. The spins form alternating (110) layers, 3.8 Å apart.", "This is the lowest state found from nine collinear starts. The list's distances and energies, per Fe, are from rougher runs with fewer k-points, on the structure relaxed from parallel spins. With the full k-points, and relaxed only where that promised a gain, this state lies 14.1 meV per Fe below parallel spins. Relaxing this order promised next to no gain, so its structure is the one to which the parallel start relaxed. The list leaves out further states, from −9.1 up."]}}